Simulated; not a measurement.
{"material": "amorphous Al₂SiO₅", "defect": "Hf in place of Al", "method": "These results are calculated by density functional theory, in the hybrid HSE06 unless a key names another functional. The film is modelled by 6 periodic cells, with no surface, which were chosen from 8 for a low energy, a wide gap and few dangling bonds. First the learned potential PET-MAD-S 1.6 quenched them from the melt at about 70 K/ps, with springs to keep hot anions from pairing. r²SCAN then aged each by keeping whichever of over 100 local disturbances lowered it, and r²SCAN+rVV10 relaxed it to zero stress. Plain r²SCAN then relaxed its atoms once more. Each site is a random Al atom of a cell. The film only relaxes about the defect, and isn't melted or annealed with it, so an impurity that was there during growth may be bonded otherwise. Our plane-wave PAW DFT code relaxed each charge at fixed volume and spin, first in r²SCAN (500 eV) from distorted starts and from the neighbouring charges' structures, and then in HSE06 (450 eV) from the best of those, at the k-point (¼, ¼, ¼), with Γ too for the band edges. Spin–orbit coupling and zero-point motion are left out. Charged cells have Kumagai and Oba's correction, and vertical levels that of Gake et al., both in our own code, with the film's dielectric constants from perturbation theory in r²SCAN, at Γ in one to three of its cells.", "known_error": "In our tests, mostly on vacancies, H and main-group guests in oxides and nitrides, a site's thermodynamic level in HSE06 moved by 0.05 eV in VASP at the same structures (root mean square), by 0.2 in a cell four times as large, and by 0.2 with 60% more starts, which moved a mean of six sites by 0.1. Most hardly moved, and a few by 1 eV or more. Those starts moved HSE06's vertical levels by 0.4 eV, and formation energies in both HSE06 and r²SCAN by 0.2, apart from two sites in Si₃N₄. Where we compared them, HSE06's gaps of such cells lay from about 1.5 eV under measured ones (SiO₂ and AlN) to about 1 over (Nb₂O₅), so whether a level near an edge is in a real film's gap isn't settled.", "check_against_measurements": "In HSE06, eleven vertical levels in amorphous oxides were 0.9 eV from measured absorption, photoemission and detrapping energies (root mean square), which misses our bar of 0.6, though an absorption also has the attraction that these leave out. The error in a change was 1.2 eV, against 2.1 for predicting none. HSE06's thermodynamic levels in two silicate glasses failed against redox potentials in melts: under 80% of pairs were in order, and changes were worse than predicting none. A melt compensates each charge and these cells don't, and the errors follow the defect's charge, by about 1 eV for each unit.", "warnings": ["Some of these results are doubtful; see the notes after them."], "definitions": "A level is the Fermi level at which two relaxed charges are equal in energy, whatever barrier lies between them. A vertical level keeps the atoms of its first charge, and has no attraction between electron and hole. Each method's edges are its own highest filled and lowest empty levels of the same cell with nothing added. They can be tail states, and they and the film's own traps can lie on the miscoordinated atoms that a fast quench leaves. U is the level at which a charge gains an electron less that at which it loses one. It is given only at sites where every carrier is on or beside the defect, and the spin on the Hf changes in both steps with no bond between anions made or broken, so its mean needn't be the difference of the mean levels. A carrier counts as spread if under about half of it lies in a sphere of 15 atoms' volume. So small a cell can't hold a shallow, hydrogen-like state. A state with no unpaired electron is spin-restricted. Each method has its own state of each charge, which is the lowest that it found, except that one with a spread carrier has to be 0.7 eV lower to count, and one with a carrier trapped elsewhere 0.5 eV. Charges that weren't tried can be lower, as the film itself can trap further carriers. A bond is any contact within 0.45 Å of the covalent radii's sum that no third atom bridges at over 80°. Formation energies have the Fermi level at the method's own valence edge, and exchange atoms with hcp Hf and fcc Al. They leave out what the glass itself gained, where undoing the defect shows a gain. If the Hf held all the change, its formal valence would be the charge plus 3. An atom's spin or share is that in its Voronoi cell.", "charges_tried": ["+1", "0", "−1"], "site": "1 of 6", "place_angstrom": [4.69, -0.07, 9.98], "bonds_of_the_Al_that_was_there_in_r2scan": "O at 1.69, O at 1.75, O at 1.76, O at 1.79 Å", "the_host_cells_atoms_by_number_of_bonds_in_r2scan": {"Al": {"4": 12, "5": 13, "6": 3}, "O": {"2": 24, "3": 45, "4": 1}, "Si": {"4": 14}}, "structure_before_relaxing_made_from_the_r2scan_host": {"lattice_angstrom": [[10.888, -0.079, 0.118], [-0.082, 11.377, -0.015], [0.118, -0.008, 10.495]], "positions_angstrom": {"Al1": [5.5, 3.49, 6.56], "Al2": [3.25, 6.73, 4.83], "Al3": [6.66, 0.63, 7.4], "Al4": [4.6, 1.28, 4.13], "Al5": [5.58, 9.27, 8.54], "Al6": [2.95, 8.2, 7.09], "Al7": [7.07, 10.8, 4.66], "Al8": [3.41, 3.93, 8.96], "Al9": [7.32, 7.3, 9.79], "Al10": [5.55, 6.61, 2.05], "Al11": [2.22, 10.09, 4.27], "Al12": [3.29, 8.35, 0.02], "Al13": [9.61, 1.82, 4.29], "Al14": [3.8, 2.05, 1.01], "Al15": [4.62, 9.95, 5.51], "Al16": [9.02, 7.96, 2.28], "Al17": [9.33, 3.24, 0.22], "Al18": [4.74, 3.98, 3.48], "Al19": [0.73, 3.46, 8.5], "Al20": [0.29, 7.69, 0.63], "Al21": [0.45, 5.85, 3.08], "Al22": [9.62, 0.6, 8.81], "Al23": [5.57, 4.76, 10.39], "Al24": [9.42, -0.14, 6.18], "Al25": [1.47, 1.46, 10.24], "Al26": [2.8, 3.67, 5.83], "Al27": [2.96, 6.21, 1.85], "O28": [5.91, 11.35, 5.91], "O29": [1.87, 6.25, 0.49], "O30": [9.1, 10.78, 9.96], "O31": [1.72, 8.86, 0.59], "O32": [4.51, 9.3, 7.14], "O33": [0.99, 4.33, 2.47], "O34": [4.35, 5.15, 2.04], "O35": [3.22, 8.73, 5.03], "O36": [10.42, 9.11, 1.55], "O37": [6.43, 4.31, 2.99], "O38": [10.54, 5.6, 7.31], "O39": [1.7, 6.98, 6.1], "O40": [3.65, 11.17, 4.59], "O41": [5.31, 0.79, 0.88], "O42": [8.51, 4.02, 7.63], "O43": [0.67, 11.32, 0.34], "O44": [1.83, 0.62, 6.98], "O45": [5.75, 11.18, 8.64], "O46": [1.2, 3.31, 6.74], "O47": [8.55, 3.14, 4.03], "O48": [3.86, 3.46, 7.25], "O49": [7.46, 1.96, 1.91], "O50": [10.23, 4.3, 9.44], "O51": [8.65, 0.37, 4.58], "O52": [5.95, 7.41, 8.39], "O53": [0.13, 1.73, 8.78], "O54": [10.65, 5.82, 4.75], "O55": [7.1, 9.13, 9.48], "O56": [8.29, 8.26, 0.65], "O57": [6.04, 5.1, 6.8], "O58": [0.31, 7.16, 9.46], "O59": [4.07, 7.54, 1.37], "O60": [4.59, 5.35, 8.96], "O61": [3.29, 0.87, 10.16], "O62": [10.76, 2.5, 0.82], "O63": [1.71, 10.34, 2.67], "O64": [2.11, 6.65, 3.3], "O65": [5.18, 2.76, 5.01], "O66": [10.33, 6.69, 2.04], "O67": [6.23, 6.29, 0.43], "O68": [0.82, 10.29, 5.3], "O69": [8.49, 6.39, 8.93], "O70": [5.0, 6.9, 3.96], "O71": [6.0, 9.29, 4.45], "O72": [4.32, 2.37, 2.73], "O73": [2.09, 2.12, 1.46], "O74": [2.94, 7.51, 8.95], "O75": [10.37, 10.71, 7.55], "O76": [4.47, 9.56, 9.96], "O77": [8.22, 9.8, 5.94], "O78": [1.95, 5.09, 8.53], "O79": [2.09, 2.92, 9.43], "O80": [8.64, 4.15, 1.52], "O81": [7.24, 10.61, 1.37], "O82": [10.53, 1.4, 5.81], "O83": [4.4, 3.42, 10.45], "O84": [9.08, 8.65, 3.85], "O85": [10.01, 7.87, 6.25], "O86": [4.07, 6.78, 6.61], "O87": [3.51, 4.82, 4.71], "O88": [7.44, 7.35, 5.41], "O89": [6.46, 2.4, 7.64], "O90": [2.37, 2.19, 4.96], "O91": [6.1, 0.36, 3.41], "O92": [8.39, 0.65, 7.43], "O93": [6.95, 4.0, 9.73], "O94": [1.82, 9.41, 7.62], "O95": [7.05, 7.41, 2.75], "O96": [10.97, 1.81, 3.29], "O97": [8.54, 2.11, 9.55], "Si98": [5.19, 6.17, 7.63], "Si99": [6.59, 0.62, 1.87], "Si100": [9.37, 5.23, 8.34], "Si101": [0.11, 6.65, 5.99], "Si102": [1.21, 1.78, 6.04], "Si103": [7.61, 3.11, 8.62], "Si104": [8.76, 8.36, 5.39], "Si105": [0.76, 2.8, 2.06], "Si106": [6.39, 7.7, 4.22], "Si107": [1.0, 10.53, 6.9], "Si108": [7.76, 3.45, 2.67], "Si109": [1.74, 6.44, 9.34], "Si110": [7.97, 9.81, 0.13], "Si111": [0.88, 10.13, 1.33], "Hf112": [4.69, -0.07, 9.98]}}, "gap_in_hse06_ev": 5.77, "gap_in_r2scan_ev": 4.63, "levels": [{"charges": "+1/0", "above_valence_edge_in_hse06_ev": 4.52, "below_conduction_edge_in_hse06_ev": 1.25, "above_valence_edge_in_r2scan_ev": 3.58}, {"charges": "0/−1", "above_valence_edge_in_hse06_ev": 4.23, "below_conduction_edge_in_hse06_ev": 1.54, "above_valence_edge_in_r2scan_ev": 3.3}, {"charges": "+1/−1", "above_valence_edge_in_hse06_ev": 4.38, "below_conduction_edge_in_hse06_ev": 1.4, "above_valence_edge_in_r2scan_ev": 3.44}], "vertical_levels": [{"from_charge": "+1", "to_charge": "0", "above_valence_edge_in_hse06_ev": 5.64, "below_conduction_edge_in_hse06_ev": 0.13}, {"from_charge": "0", "to_charge": "+1", "above_valence_edge_in_hse06_ev": 3.29, "below_conduction_edge_in_hse06_ev": 2.49}, {"from_charge": "−1", "to_charge": "0", "above_valence_edge_in_hse06_ev": 0.86, "below_conduction_edge_in_hse06_ev": 4.92}], "u_by_charge_in_hse06_ev": {"0": -0.29}, "states_in_hse06": [{"charge": "+1", "unpaired_electrons": 0, "lowest_of_the_charges_tried_at_fermi_levels": "below 4.38 eV", "formation_energy_in_r2scan_ev": -1.47, "correction_included_in_hse06_ev": 0.5, "bonds_of_the_added_Hf": "O at 1.88, O at 1.94, O at 1.98, O at 2.04, O at 2.30 Å", "unpaired_electrons_tried_in_either_method": [0], "starts": {"HSE06": 1, "r²SCAN": 8}, "largest_force_ev_per_angstrom": 0.031, "relaxed_positions_of_atoms_that_moved_over_0.15_angstrom": {"Al3": [6.72, 0.62, 7.25], "Al4": [3.92, 1.55, 4.36], "Al5": [5.63, 9.17, 8.38], "Al7": [7.2, 10.72, 4.6], "Al14": [3.75, 2.2, 1.12], "Al26": [2.76, 3.79, 5.93], "O33": [1.05, 4.44, 2.33], "O37": [6.41, 4.12, 3.0], "O41": [5.38, 1.26, 1.13], "O45": [5.81, 11.13, 8.48], "O49": [7.78, 1.92, 1.92], "O55": [7.23, 9.09, 9.2], "O56": [8.15, 8.4, 0.67], "O61": [3.4, 0.86, 10.3], "O72": [4.03, 2.49, 2.88], "O76": [4.6, 9.33, 9.9], "O81": [6.82, 10.82, 0.72], "O91": [6.47, 0.01, 3.22], "O96": [11.03, 2.0, 3.38], "Si99": [6.74, 0.71, 1.85], "Si110": [7.92, 9.85, -0.08], "Hf112": [5.0, -0.12, 10.21]}}, {"charge": "0", "unpaired_electrons": 1, "carriers": "on or beside the defect", "formation_energy_in_r2scan_ev": 2.11, "bonds_of_the_added_Hf": "O at 1.90, O at 2.04, O at 2.05, O at 2.06, O at 2.37 Å", "atoms_with_most_spin": [{"atom": "Hf112", "spin": 0.56}], "other_minima": [{"uncorrected_energy_over_this_in_hse06_ev": 0.15, "unpaired_electrons": 1}], "unpaired_electrons_tried_in_either_method": [1], "starts": {"HSE06": 2, "r²SCAN": 8}, "largest_force_ev_per_angstrom": 0.028, "relaxed_positions_of_atoms_that_moved_over_0.15_angstrom": {"Al4": [3.91, 1.55, 4.34], "Al5": [5.7, 9.18, 8.32], "Al14": [3.75, 2.22, 1.11], "Al26": [2.77, 3.79, 5.93], "O37": [6.41, 4.1, 3.02], "O41": [5.39, 1.33, 1.1], "O45": [5.89, 11.01, 8.48], "O49": [7.79, 1.92, 1.91], "O52": [6.04, 7.33, 8.26], "O55": [7.3, 9.05, 9.18], "O56": [8.14, 8.41, 0.7], "O65": [5.03, 2.75, 5.07], "O72": [4.02, 2.51, 2.87], "O76": [4.67, 9.28, 9.76], "O81": [6.85, 10.84, 0.72], "O83": [4.3, 3.59, 10.54], "O91": [6.45, 0.08, 3.22], "Si99": [6.72, 0.73, 1.83], "Si110": [7.92, 9.85, -0.09], "Hf112": [4.94, -0.1, 10.25]}}, {"charge": "−1", "unpaired_electrons": 0, "carriers": "on or beside the defect", "lowest_of_the_charges_tried_at_fermi_levels": "above 4.38 eV", "formation_energy_in_r2scan_ev": 5.42, "correction_included_in_hse06_ev": -0.03, "bonds_of_the_added_Hf": "O at 1.85, O at 1.95, O at 2.09, O at 2.10, Si at 2.67 Å", "unpaired_electrons_tried_in_either_method": [0, 2], "starts": {"HSE06": 1, "r²SCAN": 19}, "largest_force_ev_per_angstrom": 0.027, "relaxed_positions_of_atoms_that_moved_over_0.15_angstrom": {"Al4": [4.74, 1.22, 4.02], "Al10": [5.64, 6.41, 2.18], "Al12": [3.63, 8.94, 0.85], "Al14": [3.62, 2.51, 1.09], "Al20": [0.44, 7.68, 0.71], "Al23": [5.49, 4.88, 10.22], "Al25": [1.15, 1.55, 10.27], "O31": [1.86, 8.85, 0.85], "O34": [4.29, 5.13, 2.24], "O35": [3.22, 8.77, 4.85], "O41": [4.25, -0.96, 1.6], "O43": [0.9, 11.27, 0.2], "O45": [5.89, 11.0, 8.57], "O49": [7.67, 1.97, 1.96], "O53": [-0.02, 1.76, 8.83], "O55": [6.94, 9.09, 9.77], "O59": [4.24, 7.51, 1.6], "O60": [4.6, 5.34, 8.76], "O61": [4.09, 1.38, 10.32], "O63": [1.47, 10.54, 2.74], "O74": [2.89, 7.38, 8.73], "O76": [4.35, 9.35, 9.78], "O78": [1.84, 5.0, 8.71], "O79": [2.09, 2.72, 9.34], "O81": [7.66, 10.51, 1.64], "O83": [4.08, 3.91, 10.58], "O90": [2.22, 2.28, 4.94], "O91": [6.24, 0.4, 3.36], "O93": [6.75, 3.86, 9.72], "Si99": [6.83, 0.56, 1.79], "Si110": [8.04, 9.72, 0.23], "Hf112": [5.1, -0.15, 10.48]}}], "notes_on_the_results": {"warnings": ["HSE06 often shares a hole between two O in silica, as at five of our six sites of Al there, where spin resonance finds it on one."]}}